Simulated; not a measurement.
{"formula": "Ti3GeC2", "space_group": "P6_3/mmc", "property": "the optical frequencies, with the atoms that move in each", "method": {"name": "lattice dynamics at Γ, starting from the crystal as relaxed in r²SCAN-L", "program": "VASP 6.6.1", "run_in": "r²SCAN-L", "as_run": ["VASP calculated the vibrations at Γ from displacements in r²SCAN-L, for the relaxed crystal."], "in_general": "The harmonic frequencies at the zone centre of the primitive cell are calculated in the ground state's own method and magnetic order, for a metal or an insulator. They leave out the longitudinal shift, anharmonicity and the rest of the zone, so they can't show that a crystal is stable. Against 15 or more crystals' measurements, r²SCAN's and HSE06's highest frequency was typically 2 or 3% off, more if soft. Our DFT code gives the force constants, or VASP the forces on displaced atoms, from which our own scripts take them. The scripts impose the crystal's symmetry and the acoustic sum rule, and find the modes."}, "notes": ["VASP calculated the vibrations at Γ from displacements in r²SCAN-L, for the relaxed crystal."], "structure": {"cell": {"a": 3.094, "c": 17.784}, "sites": [["Ti", "2a", 0, 0, 0], ["Ti", "4f", "1/3", "2/3", 0.1329], ["Ge", "2b", 0, 0, 0.25], ["C", "4f", "1/3", "2/3", 0.572]], "relaxed_in": "r²SCAN-L", "starting_structure": "a calculated one from the Materials Project"}, "values": {"lowest_optical_vibration_at_Γ_in_cm⁻¹": 83, "highest_vibration_at_Γ_without_the_longitudinal_shift_in_cm⁻¹": 664}, "notes_on_the_results": {"notes": ["Optical vibrations at Γ in cm⁻¹, each with the element that has the largest share of its kinetic energy: 83 (×2, 86% Ti), 89 (×2, 88% Ge), 123 (×2, 69% Ge), 130 (87% Ti), 155 (75% Ge), 181 (×2, 93% Ti), 181 (×2, 82% Ti), 239 (66% Ge), 267 (×2, 99% Ti), 268 (×2, 100% Ti), 272 (94% Ti), 295 (72% Ti), 392 (97% Ti), 401 (93% Ti), 554 (84% C), 559 (83% C), 607 (×2, 86% C), 608 (×2, 86% C), 608 (×2, 93% C), 610 (×2, 93% C), 655 (95% C), 664 (94% C).", "Each element's frequency in cm⁻¹, if one of its atoms moved in every primitive cell, all in step, with the other atoms held, as a root mean square over sites and directions: Ti 274, Ge 146 and C 579. That leaves out the forces between an atom and its own copies, the nearest 3.1 Å away, so an atom that moved alone could be far faster. The root mean square of all the frequencies at Γ, with the three acoustic ones as zero, is 391 cm⁻¹."]}, "run_times": {"this_calculation": ["VASP, r²SCAN-L forces in one displaced cell for Γ phonons, 10 runs (12 atoms, 768 k-points): 6.8 to 32 min each on 16 vCPUs, summing to 2.7 h."]}}